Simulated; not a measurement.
{"material": "amorphous Zr₅₉B₂₅Ti₁₆", "nominal_atomic_percent": {"B": 25.0, "Ti": 16.0, "Zr": 59.0}, "how_its_cells_were_made": "The learned potential PET-MAD-S 1.6 cooled 6 melts of about 100 atoms (starting temperature 3700 to 4100 K) at 100 to 110 K/ps, with its pressure corrected to DFT's, to 45% of their starting temperature, and then to 300 K in a few ps. VASP, in r²SCAN at one k-point, without spin, then relaxed each glass's atoms and volume at 0 K. So fast a quench leaves more disorder than a real glass has, and the composition may really crystallise or unmix.", "cell": "Number 5 of 6. One cell's values scatter about the glass's.", "atoms_in_the_cell": {"B": 24, "Ti": 16, "Zr": 58}, "structure": {"method": "A learned potential's quench, relaxed in r²SCAN by VASP.", "cubic_cell_side_angstrom": 12.093, "positions_angstrom": {"B": [[10.56, 2.47, 2.19], [10.0, 9.29, 11.22], [9.95, 9.14, 6.72], [10.04, 10.67, 10.1], [4.47, 8.05, 11.06], [10.16, 3.4, 0.77], [3.39, 6.86, 10.56], [7.29, 4.61, 4.22], [4.33, 2.6, 10.87], [8.49, 8.11, 3.93], [11.38, 4.02, 1.88], [2.56, 0.19, 5.43], [10.02, 7.4, 7.01], [6.69, 7.46, 7.88], [1.63, 5.34, 4.29], [5.37, 3.98, 10.91], [6.81, 0.76, 7.21], [8.31, 5.26, 10.11], [9.47, 7.14, 2.82], [9.41, 2.13, 3.44], [2.11, 3.88, 7.33], [10.74, 7.72, 10.78], [4.25, 10.36, 8.46], [8.19, 1.58, 6.81]], "Ti": [[0.99, 6.85, 10.29], [9.22, 4.44, 2.61], [10.12, 0.86, 5.67], [9.19, 10.31, 4.82], [6.07, 8.6, 0.49], [8.9, 1.51, 1.0], [7.91, 10.82, 7.06], [5.06, 4.47, 3.74], [3.33, 5.08, 5.82], [1.55, 7.45, 5.19], [4.69, 6.26, 0.46], [8.7, 3.24, 5.28], [7.94, 8.15, 6.18], [8.32, 5.87, 7.89], [10.7, 8.27, 4.68], [2.98, 8.78, 9.47]], "Zr": [[8.56, 0.46, 9.14], [4.59, 0.77, 3.77], [3.6, 0.98, 0.88], [10.88, 11.1, 7.78], [10.24, 2.89, 7.67], [4.52, 8.35, 6.78], [0.18, 10.86, 5.36], [8.56, 7.18, 11.79], [2.82, 4.55, 11.03], [0.67, 3.7, 9.29], [0.18, 8.36, 7.55], [6.59, 11.6, 1.74], [6.26, 9.43, 4.12], [0.19, 9.68, 10.29], [9.13, 8.68, 8.98], [11.66, 0.86, 9.77], [1.54, 11.23, 0.38], [11.78, 6.18, 3.13], [5.07, 11.34, 6.28], [0.72, 1.77, 6.66], [9.32, 5.92, 5.02], [7.65, 0.47, 4.49], [0.18, 5.32, 6.39], [0.67, 9.56, 2.87], [3.61, 6.93, 3.39], [2.36, 8.0, 0.45], [10.55, 12.05, 2.9], [6.09, 9.27, 9.33], [7.23, 3.26, 8.77], [2.52, 1.27, 10.11], [2.1, 11.15, 7.76], [4.27, 10.6, 11.29], [10.61, 5.99, 9.11], [8.69, 9.43, 1.96], [4.51, 3.63, 1.12], [6.98, 6.54, 2.72], [4.01, 9.95, 2.1], [6.19, 5.79, 6.11], [7.82, 10.67, 11.36], [9.71, 3.1, 10.54], [2.92, 9.97, 4.75], [3.41, 1.78, 6.94], [6.88, 2.63, 2.73], [1.75, 4.91, 1.69], [4.33, 3.68, 8.66], [2.62, 6.2, 8.18], [10.74, 11.45, 0.15], [7.47, 4.36, 0.12], [5.83, 6.19, 9.79], [6.45, 1.66, 11.48], [11.3, 8.27, 0.95], [0.3, 2.26, 0.46], [1.38, 0.59, 3.25], [11.25, 5.37, 12.0], [2.68, 3.06, 4.13], [11.59, 3.22, 4.16], [5.97, 2.68, 5.87], [5.29, 0.46, 9.07]]}}, "density": {"method": "The volume that VASP's r²SCAN gave after the learned potential's quench.", "known_error": "Against 31 measured amorphous metals it was 3% high on average, and its root-mean-square error in a change was 9%.", "g_per_cm3": 5.93}, "resistivity": {"method": "Calculated by the Kubo–Greenwood formula, in r²SCAN without spin, by our plane-wave PAW DFT code, at 500 eV on a shifted 3×3×3 mesh. The formula's delta function is broadened to a half-width of 0.1 eV at 1/e of its height. The conductivity is averaged over the axes. The structure is VASP's relaxed one, with no thermal motion, so the temperature enters only by the Fermi function. Spin–orbit coupling, localisation beyond the cell, and a real sample's impurities, voids and surfaces are left out.", "known_error": "It narrowly missed our bar on 93 measured amorphous metals with under 40% of Mn, Fe and Co. It was about 10% low on average, and the root-mean-square error of the logarithm was 26% (32% among films), against 53% for one constant. By a split made afterwards, the 71 that are based on transition metals give 21% against 28%, with 83% of clearly different pairs in the right order, where our bar is 85%. All ten that measure over 300 µΩ cm came out at 0.4 to 0.7 of that. Only one of the 93 held nitrogen, and none was a boride or phosphide of an early transition metal.", "cautions": ["Some of these results are doubtful; see the notes after them."], "at_300_k_microohm_cm": 194.0, "at_other_broadenings_microohm_cm": {"0.05 eV": 207.0, "0.2 eV": 182.0, "0.4 eV": 168.0}, "notes_on_the_results": {"cautions": ["In this cell, the program found no broadening at which the conductivity is level at 300 K.", "Among the checked alloys that were calculated at 100 to 200 µΩ cm, one constant did as well as this method (22%), so a small difference from another such alloy may not be real."]}}, "density_of_states": {"method": "Our sums over the same levels, in r²SCAN without spin, by our plane-wave PAW DFT code, each broadened by exp(−x²/s²) with s = 0.15 eV, and counting both spins.", "known_error": "It wasn't checked against measurements. A measured Sommerfeld coefficient is larger than the bare one, by the electrons' coupling to vibrations and spins.", "at_the_fermi_level_per_ev_and_atom": 0.84}, "run_times": ["r²SCAN ground state and Kubo–Greenwood sums in our DFT code (98 atoms): 227 s on 16 vCPUs (AMD EPYC)."]}